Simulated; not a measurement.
{"formula": "Mg2Ag7ZnSb2", "space_group": "Cmmm", "property": "plasma frequency and Fermi velocity", "method": {"name": "r²SCAN", "program": "The DFT code and BoltzTraP2 26.3.1", "known_error": "In our tests on 28 metals, its plasma frequencies missed the measured ones by 13% in the median and were mostly too high, most of all in the magnets Fe and FeSn, at 1.7 and 2.6 times the measured."}, "notes": ["BoltzTraP2 interpolated the bands from 1060 irreducible k-points. The sums over the Fermi surface are at 300 K, without spin–orbit coupling. The plasma frequency is Drude's, unscreened. All electrons are taken to have one mean free path λ, which isn't calculated. Correlations that make electrons heavier are left out."], "structure": {"cell": {"a": 5.872, "b": 6.016, "c": 13.094}, "sites": [["Mg", "4k", 0, 0, 0.3103], ["Ag", "2a", 0, 0, 0], ["Ag", "4h", 0.2421, 0, 0.5], ["Ag", "8m", 0.25, 0.25, 0.1468], ["Zn", "2b", 0.5, 0, 0], ["Sb", "4l", 0, 0.5, 0.3116]], "relaxed_in": "r²SCAN", "starting_structure": "a calculated one from the Alexandria database"}, "values": {"plasma_frequency_eV": 4.69, "rms_fermi_velocity_1e5_m_per_s": 7.27, "resistivity_times_mean_free_path_1e-16_ohm_m2": 17.6, "lowest_plasma_frequency_eV": 4.46, "highest_plasma_frequency_eV": 4.94, "resistivity_times_mean_free_path_along_best_axis_1e-16_ohm_m2": 15.4, "resistivity_times_mean_free_path_along_worst_axis_1e-16_ohm_m2": 19.4}, "ground_state": {"method": "r²SCAN", "program": "dft", "energy_above_hull_meV_per_atom": 103, "magnetic_order": "none"}, "notes_on_the_results": {"notes": ["The plasma frequency is 4.94 eV along c, 4.67 along a and 4.46 along b, with a root mean square of 4.69. On their own k-mesh, these sums have 0.31 states per eV and atom at the Fermi level.", "The resistivity times λ is 15.4 × 10⁻¹⁶ Ω m² along c, 18.5 along a and 19.4 along b, with a harmonic mean of 17.6."]}, "run_times": {"this_property": ["r²SCAN single point with band energies, 8 runs (12 atoms, 196 k-points): from 8 s (bands at 75 k-points) to 56 s (bands at 320 k-points) on 16 vCPUs, summing to 3.9 min.", "BoltzTraP2, band interpolation and Boltzmann transport, 4 runs (12 atoms, 6 bands): from 10 s (75 irreducible k-points) to 19 s (1,060 irreducible k-points) on 4 vCPUs (AMD EPYC), summing to 54 s.", "Together these used 66 vCPU-minutes."]}}